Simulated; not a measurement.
{"formula": "BaSrTe4", "space_group": "P4/nbm", "property": "lattice thermal conductivity", "of": {"temperature_K": 300}, "method": {"name": "the phonons' Boltzmann equation with three-phonon, four-phonon and isotope scattering, and wave-like tunnelling between branches, on forces from r²SCAN+rVV10", "program": "The DFT code, phono3py 4.13 and FourPhonon 1.3, with our own scripts for the force constants", "known_error": "In our test of r²SCAN near 300 K on 44 crystals that are bonded in three dimensions, it lay typically 13% above single crystals' measured values and 50% above polycrystals', and one in ten was off by a factor of 2."}, "notes": ["Ba and Sr are ordered here on sites with like surroundings, over which a real sample may mix them at random. The conductivity is the ordered model's. Scattering by disorder is left out, so the disordered alloy's may be several times lower, above all where it mixes unlike masses.", "The conductivity is a mean over directions, for the perfect lattice as it is at 0 K, whether or not that survives to this temperature.", "The force constants were fitted to the forces in 76 randomly displaced supercells, with Born charges found by perturbation theory with r²SCAN.", "The strongest bonds set the cubic forces' share, which says little of a loosely held atom.", "The carriers' medians are weighted by the heat that each mode carries, and that of the free path needn't be the product of the other two. These medians follow whichever modes still carry the heat, so more scattering can raise them.", "Branches are counted from the lowest at each wavevector.", "The phonons' mesh has 729 wavevectors, and a listed mode's share of the heat is that of all its equivalent wavevectors together. The modes nearest Γ also stand for the longer waves that the mesh misses, so their shares, and those of the lowest frequencies, depend on the mesh.", "Tunnelling between branches is in the conductivity, and is left out of the shares of the heat and of the medians.", "Wavevectors q are in the reciprocal axes of the conventional cell.", "The values leave out spin–orbit coupling.", "The remaining notes are on the crystal's structure and ground state.", "Without spin–orbit coupling, a narrow gap in r²SCAN+rVV10 of a compound of Sb, Te, Hg or Tl can be too wide as well as too narrow."], "values": {"conductivity_W_per_m_K": 1.5, "conductivity_by_axis_W_per_m_K": {"a": 1.6, "b": 1.6, "c": 1.4}, "isotopically_pure_conductivity_W_per_m_K": 1.5, "conductivity_in_100_nm_grains_W_per_m_K": 1.2, "conductivity_by_axis_within_one_100_nm_grain_W_per_m_K": {"a": 1.2, "b": 1.2, "c": 1.0}, "frequency_below_which_heat_is_carried_in_100_nm_grains_cm-1": {"50%": 43, "90%": 83}, "percent_of_heat_by_the_lowest_three_branches_in_100_nm_grains": 47, "lattice_thermal_diffusivity_mm2_per_s": 1.4, "isochoric_heat_capacity_MJ_per_m3_K": 1.11, "heat_carriers": {"median_free_path_nm": 16, "median_speed_km_per_s": 1.7, "median_lifetime_ps": 8.8, "percent_of_heat_capacity_that_carries_half_the_heat": 1.8}, "frequency_below_which_heat_is_carried_cm-1": {"50%": 36, "90%": 77}, "percent_of_heat_by_frequency_cm-1": {"0 to 20": 22, "20 to 30": 16, "30 to 40": 17, "40 to 50": 16, "50 to 60": 8, "60 to 70": 6, "70 to 80": 7, "80 to 90": 3, "90 to 100": 2, "over 100": 3}, "percent_of_heat_by_branch": {"1": 19, "2": 16, "3": 21, "4": 8, "5": 4, "6": 2, "7 to 36": 29}, "modes_that_carry_the_most_heat": [{"branch": 3, "at": "q = (1/9, 0, 0)", "equivalent_wavevectors": 4, "frequency_cm-1": 17, "speed_km_per_s": 3.2, "lifetime_ps": 71, "percent_of_heat": 5.4}, {"branch": 1, "at": "q = (1/9, 0, 1/9)", "equivalent_wavevectors": 8, "frequency_cm-1": 12, "speed_km_per_s": 1.8, "lifetime_ps": 87, "percent_of_heat": 3.2}, {"branch": 3, "at": "q = (0, 0, 1/9)", "equivalent_wavevectors": 2, "frequency_cm-1": 13, "speed_km_per_s": 3.1, "lifetime_ps": 120, "percent_of_heat": 3.1}, {"branch": 3, "at": "q = (1/9, 0, 1/9)", "equivalent_wavevectors": 8, "frequency_cm-1": 22, "speed_km_per_s": 3.1, "lifetime_ps": 19, "percent_of_heat": 2.2}, {"branch": 3, "at": "q = (1/9, 1/9, 0)", "equivalent_wavevectors": 4, "frequency_cm-1": 28, "speed_km_per_s": 3.6, "lifetime_ps": 25, "percent_of_heat": 2.0}, {"branch": 2, "at": "q = (1/9, 0, 0)", "equivalent_wavevectors": 4, "frequency_cm-1": 13, "speed_km_per_s": 2.5, "lifetime_ps": 41, "percent_of_heat": 1.9}, {"branch": 4, "at": "q = (2/9, 1/9, 1/9)", "equivalent_wavevectors": 16, "frequency_cm-1": 43, "speed_km_per_s": 3.0, "lifetime_ps": 11, "percent_of_heat": 1.9}, {"branch": 2, "at": "q = (1/9, 0, 1/9)", "equivalent_wavevectors": 8, "frequency_cm-1": 16, "speed_km_per_s": 2.3, "lifetime_ps": 26, "percent_of_heat": 1.7}], "heat_capacity_weighted_anharmonic_linewidth_percent_of_frequency": 2.5, "cubic_forces_at_classical_thermal_displacements_percent_of_harmonic": 23, "four_phonon_percent_of_heat_carrying_phonons_scattering": 8, "tunnelling_percent_of_conductivity": 9}, "structure": {"origin_choice": 2, "cell": {"a": 7.109, "c": 8.662}, "sites": [["Ba", "2a", 0.25, 0.25, 0], ["Sr", "2b", 0.25, 0.25, 0.5], ["Te", "8m", 0.1113, 0.8887, 0.2623]], "relaxed_in": "r²SCAN+rVV10", "starting_structure": "a calculated one from the Alexandria database"}, "ground_state": {"method": "r²SCAN+rVV10", "program": "dft", "energy_above_hull_meV_per_atom": 14, "magnetic_order": "none"}, "notes_on_the_results": {"notes": ["The conductivity would be 8% higher without four-phonon scattering, and unchanged in the relaxation-time approximation.", "Our own correction for the longest sound waves, which phono3py's mesh samples poorly, gives 9% of the conductivity.", "The grains' walls are taken to scatter every phonon. The conductivity in grains includes 0.13 W/(m K) of tunnelling, which was calculated again with the walls' scattering added to the modes' widths. The values by axis within one grain include tunnelling.", "Tunnelling isn't calculated again for the mean values without four-phonon scattering and with one isotope of each element, but is held at 0.13 W/(m K).", "By the fitted force constants, the lowest optical mode at Γ is 28 cm⁻¹, moving the atoms mostly perpendicular to c, with 81% of its kinetic energy on Te and 12% on Ba; and the lowest mode of the waves that double the cell, at Z, is 36 cm⁻¹, moving the atoms mostly perpendicular to c, with 82% of its kinetic energy on Te and 18% on Sr. Under 40 cm⁻¹ the fit can be off by tens of cm⁻¹, and can hide a weak instability. A mode can be low because its atoms are heavy, so these shares needn't show which atom is held most loosely.", "A separate calculation of its harmonic spectrum, by frozen waves, found no imaginary mode at its own wavevectors."]}, "run_times": {"this_property": ["Drawing of randomly displaced supercells: 1 s on 4 vCPUs (Intel Xeon).", "r²SCAN+rVV10 single point, 80 runs: from 9 s (36 atoms, 4 k-points) to 49 s (60 atoms, 12 k-points) on 16 vCPUs (AMD EPYC), summing to 25 min.", "r²SCAN DFPT permittivity and Born charges with their ground state (12 atoms, 54 k-points, further k-points of its own for the field's response): 56 s on 16 vCPUs (AMD EPYC).", "phono3py and FourPhonon, phonon Boltzmann transport with three-phonon scattering and randomly sampled four-phonon processes, after a fit of force constants to given forces (12 atoms, 729 three-phonon q-points): 2.8 min on 16 vCPUs (Intel Xeon).", "Together these used 7.6 vCPU-hours."]}}